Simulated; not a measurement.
{"title": "On fluorinated α-Al₂O₃(0001), with 15.3 F per nm², one Al atom takes 3 NMe₂ in exchange for the surface's halide", "sort": "ligand exchange", "process": "A model of a step in thermal atomic layer etching. Materials and reagents are varied systematically, so this pair needn't be a known or workable etch.", "surface": "fluorinated α-Al₂O₃(0001), with 15.3 F per nm². The reacting atom is one of the top Al atoms, chosen for its bonds to F. It starts with 3 O and 3 F as neighbours, of which no F is terminal.", "notation": "Each energy is that of its equation's right side less the left, so it's negative where energy is released. What isn't in square brackets is a gas. NMe₂ is dimethylamide.", "series": [{"series": "On fluorides and fluorinated surfaces, a metal atom takes 3 NMe₂ in exchange for the surface's halide", "what_changes": "the surface", "here": "fluorinated α-Al₂O₃(0001), with 15.3 F per nm²"}, {"series": "On surfaces of Al₂O₃ that end in a halide, a metal atom takes 3 NMe₂ in exchange for the surface's halide", "what_changes": "the face or the site", "here": "fluorinated α-Al₂O₃(0001), with 15.3 F per nm²"}, {"series": "On fluorinated α-Al₂O₃(0001), with 15.3 F per nm², one Al atom takes 3 of an anionic ligand in exchange for the surface's halide", "what_changes": "the ligand", "here": "NMe₂"}, {"series": "On fluorinated α-Al₂O₃(0001), with 15.3 F per nm², one Al atom takes one NMe₂ after another", "what_changes": "their number", "here": 3}, {"series": "On fluorides and fluorinated surfaces, a metal atom takes as many NMe₂ as its valence", "what_changes": "the surface", "here": "fluorinated α-Al₂O₃(0001), with 15.3 F per nm²"}], "method": {"slab": "The slab was cut from the bulk crystal, with 4 Al–O₃–Al layers, of which the lowest is held. Each outer Al and its three O were replaced by three F. Its back has the same ending, which is held too. For this record DFT relaxed all but the 28 held atoms of the slab's 126 (Al₄₂O₄₂F₄₂), in a periodic cell of 12.58 by 12.58 Å at 120° (1.37 nm²) that is 25 Å high.", "dft": "Plane-wave PAW DFT in our DFT code, with a cutoff of 570 eV (around which the plane waves fade out), the Γ point alone, Gaussian smearing of 0.02 eV and a dipole correction. Each gas is one molecule in a box, at the same cutoff. Structures were converged on r²SCAN+rVV10's own forces, to 0.03 eV/Å unless a doubt says otherwise, by our optimiser, in which a learned potential only chooses the next point. Each energy is then a single point with a search for lower electronic states, magnetic ones included. The values in HSE06-D3(BJ), rev-vdW-DF2, RPBE and ωB97M-V are such single points on r²SCAN+rVV10's structures, and not those methods' own minima or saddles. RPBE has no dispersion term, so can put a state that dispersion binds, as it does a large adsorbed molecule, far too high.", "search": "Each changed surface was searched with the potential PET-MAD-S 1.6, learned from r²SCAN without spin, with D3(BJ) added, in 432 to 480 relaxations from random starts, short hot dynamics, ligands placed anew and hops of anions. Only forms in which every ligand is whole and bonded to the reacting atom, and no other metal atom has moved by over 1.6 Å, were counted. Those counts include a deeper search, from new starts and with more moves of anions, for the surface with 2 NMe₂ on its Al atom and 2 F fewer, the surface with 3 NMe₂ on its Al atom and 3 F fewer and the surface without its Al atom and 3 F. The vacancy was also searched without the limit on moves, which gained 0.1 eV at most. Molecules' shapes and spins were searched with the learned potential OrbMol-v2. DFT relaxed the lowest one or few of each, and its own lowest is given. A lower form may exist."}, "known_errors": ["This sort missed our check against the temperatures at which chlorosilanes and TiCl₄ begin to etch fluoride powders, which tests only an order. Over 17 cases, the energy of an atom's whole removal from one flat face in r²SCAN+rVV10 put 28 of 38 like pairs (74%) in the measured order, where the mark was 75% and chance gives 50%. Those cases rest on seven slabs, and no other ligand or sort of surface was tested.", "A search with twice the effort and another seed led DFT to a form of one of the changed surfaces over 0.1 eV lower in 11 of 46 repeated cases (by up to 1.33 eV). Those repeats were made without any deeper search. On halides, slabs with 1.5 to 2.1 times the atoms changed 12 cases' energies by 0.076 eV on average (2.1% of their mean size), and by at most 0.22. VASP, on the same structures and where it found the same total moments, changed 26 cases' energies by 0.035 eV on average (1.3% of their mean size), and by at most 0.18. A finer k-mesh changed 24 cases' energies by 0.007 eV on average (0.2% of their mean size), and by at most 0.08.", "With two or more ligands on the atom, one search alone can miss a far lower form. ", "Molecules and crystals passed our check of the changes between like cases, against measured or tabulated enthalpies, which include the vibrations that these energies lack. r²SCAN+rVV10's mean errors, with their shares of the enthalpies' mean size, were 0.17 eV (5%) for 19 sublimations of halides, 0.10 eV (9%) for 13 gaseous dimers and adducts, 0.31 eV (33%) for 9 gas reactions that each exchange two to four F for Cl (half of it from InF₃ alone) and 0.33 eV (35%) for 4 reactions that form gaseous acetylacetonates. In the first two groups its values mostly lie above the enthalpies. On r²SCAN+rVV10's structures the four shares were 4, 8, 50 and 52% in HSE06-D3(BJ); 11, 10, 39 and 46% in rev-vdW-DF2; 43, 42, 41 and 53% in RPBE; 4, 5, 35 and 24% in ωB97M-V.", "Energies are electronic ones, extrapolated to no smearing, with no zero-point, thermal or entropy terms and no spin–orbit coupling. They hold for this slab and coverage, and the slab's size wasn't varied for this case.", "These are differences between minima. No barrier was calculated, nor any decomposition of the ligands, and each gas is the one written molecule, though some would condense or form larger ones."], "doubts": ["Its metal atoms are sixfold, under a closed layer of bridging F, so it's probably far less reactive than a rough fluorinated surface."], "values": [{"quantity": "energy to take up the last ligand from its acid", "definition": "[the surface with 2 NMe₂ on its Al atom and 2 F fewer] + HNMe₂ → [the surface with 3 NMe₂ on its Al atom and 3 F fewer] + HF", "eV": {"r²SCAN+rVV10": 2.21, "HSE06-D3(BJ)": 1.94, "rev-vdW-DF2": 1.96, "RPBE": 2.21, "ωB97M-V": 2.09}, "agreement": "The 4 methods with dispersion agree on the sign, and span 0.27 eV, or 12% of r²SCAN+rVV10's value. RPBE, without dispersion, has the same sign as r²SCAN+rVV10."}, {"quantity": "energy for the atom to leave with its ligands", "definition": "[the surface with 3 NMe₂ on its Al atom and 3 F fewer] → [the surface without its Al atom and 3 F] + Al(NMe₂)₃", "eV": {"r²SCAN+rVV10": 1.12, "HSE06-D3(BJ)": 1.2, "rev-vdW-DF2": 0.82, "RPBE": -1.1, "ωB97M-V": 1.24}, "agreement": "The 4 methods with dispersion agree on the sign, and span 0.42 eV, or 38% of r²SCAN+rVV10's value. RPBE, without dispersion, has the opposite sign to r²SCAN+rVV10."}, {"quantity": "energy for the atom to leave as its plain halide", "definition": "[the starting surface] → [the surface without its Al atom and 3 F] + AlF₃", "eV": {"r²SCAN+rVV10": 4.86, "HSE06-D3(BJ)": 4.6, "rev-vdW-DF2": 4.01, "RPBE": 2.45, "ωB97M-V": 4.67}, "agreement": "The 4 methods with dispersion agree on the sign, and span 0.85 eV, or 17% of r²SCAN+rVV10's value. RPBE, without dispersion, has the same sign as r²SCAN+rVV10."}, {"quantity": "energy of the whole removal from this site", "definition": "[the starting surface] + 3 HNMe₂ → [the surface without its Al atom and 3 F] + Al(NMe₂)₃ + 3 HF", "eV": {"r²SCAN+rVV10": 8.03, "HSE06-D3(BJ)": 7.58, "rev-vdW-DF2": 7.03, "RPBE": 5.84, "ωB97M-V": 7.75}, "agreement": "The 4 methods with dispersion agree on the sign, and span 1.00 eV, or 12% of r²SCAN+rVV10's value. RPBE, without dispersion, has the same sign as r²SCAN+rVV10."}, {"quantity": "dimerisation energy of the product", "definition": "2 Al(NMe₂)₃ → (Al(NMe₂)₃)₂", "eV": {"r²SCAN+rVV10": -2.11, "HSE06-D3(BJ)": -2.09, "rev-vdW-DF2": -1.89, "RPBE": -0.83, "ωB97M-V": -2.14}, "agreement": "The 4 methods with dispersion agree on the sign, and span 0.25 eV, or 12% of r²SCAN+rVV10's value. RPBE, without dispersion, has the same sign as r²SCAN+rVV10."}, {"quantity": "energy to take up the last ligand from another reagent", "definition": "[the surface with 2 NMe₂ on its Al atom and 2 F fewer] + Ga(NMe₂)₃ → [the surface with 3 NMe₂ on its Al atom and 3 F fewer] + GaF(NMe₂)₂", "eV": {"r²SCAN+rVV10": 1.47, "HSE06-D3(BJ)": 1.26, "rev-vdW-DF2": 1.27, "RPBE": 1.3, "ωB97M-V": 1.39}, "agreement": "The 4 methods with dispersion agree on the sign, and span 0.21 eV, or 14% of r²SCAN+rVV10's value. RPBE, without dispersion, has the same sign as r²SCAN+rVV10."}, {"quantity": "energy of the whole removal from this site by that reagent", "definition": "[the starting surface] + 3 Ga(NMe₂)₃ → [the surface without its Al atom and 3 F] + Al(NMe₂)₃ + 3 GaF(NMe₂)₂", "eV": {"r²SCAN+rVV10": 5.83, "HSE06-D3(BJ)": 5.53, "rev-vdW-DF2": 4.95, "RPBE": 3.1, "ωB97M-V": 5.66}, "agreement": "The 4 methods with dispersion agree on the sign, and span 0.88 eV, or 15% of r²SCAN+rVV10's value. RPBE, without dispersion, has the same sign as r²SCAN+rVV10."}], "notes": ["In the search for the surface with 2 NMe₂ on its Al atom and 2 F fewer, the learned potential met a form 0.42 eV below its own lowest, in which a ligand was no longer bonded to the reacting atom, and which DFT didn't calculate. That form was passed over, so the state may be metastable.", "With 2 NMe₂, 1 of the surface's own O has changed site. That state's energy includes this, on which the methods can differ much.", "With 2 NMe₂, the Al atom has moved 2.7 Å from its site, and is already partly removed.", "With 3 NMe₂, the Al atom has moved 3.7 Å from its site, and is already partly removed."], "states": {"about": "All of these are r²SCAN+rVV10's, unless a key names another method. An atom's number is its place in the cell, and a bonded neighbour is any atom within about 1.3 times the sum of the covalent radii. A slab's gap and edges are those of the whole thin slab at its k-points, surface states and underside included, so they aren't the material's own. Where a molecule has no bound empty level, its LUMO is a state of its box. The dipole is the whole cell's, and is positive where its positive end is on top. Numbers differ from state to state. Positions are those of the reacting atom, its ligands and their bonded neighbours, or of the atoms around a vacancy, with the vacuum along +z.", "each": [{"state": "the starting surface", "formula": "Al₄₂O₄₂F₄₂", "bonded_neighbours_Å": {"Al104": "F113 1.76, F116 1.76, F120 1.76, O79 1.92, O74 1.92, O73 1.92"}, "bonds_that_tie_it_to_the_surface_Å": {"Al104": [1.76, 1.76, 1.76, 1.92, 1.92, 1.92]}, "bader_charges_e": {"Al104": 2.62}, "gap_eV": {"r²SCAN+rVV10": 7.71, "HSE06-D3(BJ)": 8.7}, "band_edges_from_the_vacuum_eV": {"r²SCAN+rVV10": {"highest_filled": -9.32, "lowest_empty": -1.61}, "HSE06-D3(BJ)": {"highest_filled": -10.19, "lowest_empty": -1.5}}, "dipole_e_Å": -0.04, "positions_Å": "O73 1.11 0.96 10.24; O74 0.28 -1.44 10.24; O79 -1.39 0.48 10.24; Al104 0.00 0.00 11.48; F113 1.52 -0.31 12.31; F116 -1.03 -1.15 12.31; F120 -0.49 1.47 12.31"}, {"state": "the surface with 2 NMe₂ on its Al atom and 2 F fewer", "formula": "Al₄₂C₄H₁₂N₂O₄₂F₄₀", "other_starts_relaxed_by_dft_lie_higher_by_eV": [0.41, 0.43, 0.43, 0.69, 0.72], "bonded_neighbours_Å": {"Al104": "O74 1.74, F107 1.76, N125 1.76, N134 1.90"}, "bonds_that_tie_it_to_the_surface_Å": {"Al104": [1.74, 1.76]}, "ligands'_bonds_to_metal_atoms_Å": ["NMe₂: N125–Al104 1.76", "NMe₂: N134–Al96 2.18, N134–Al104 1.90"], "rise_from_its_starting_place_Å": 1.87, "bader_charges_e": {"Al104": 2.55, "N125": -1.51, "N134": -1.48, "sum over the ligands": -1.59}, "gap_eV": {"r²SCAN+rVV10": 4.04, "HSE06-D3(BJ)": 4.86}, "dipole_e_Å": 0.55}, {"state": "the surface with 3 NMe₂ on its Al atom and 3 F fewer", "formula": "Al₄₂C₆H₁₈N₃O₄₂F₃₉", "other_starts_relaxed_by_dft_lie_higher_by_eV": [0.0, 0.18, 0.22, 0.32, 0.33, 0.33], "bonded_neighbours_Å": {"Al104": "N133 1.78, N124 1.79, N142 1.95, F109 1.86"}, "bonds_that_tie_it_to_the_surface_Å": {"Al104": [1.86]}, "ligands'_bonds_to_metal_atoms_Å": ["NMe₂: N124–Al104 1.79", "NMe₂: N133–Al104 1.78", "NMe₂: N142–Al95 2.10, N142–Al104 1.95"], "rise_from_its_starting_place_Å": 2.69, "bader_charges_e": {"Al104": 2.52, "N124": -1.49, "N133": -1.5, "N142": -1.49, "sum over the ligands": -2.4}, "gap_eV": {"r²SCAN+rVV10": 3.65, "HSE06-D3(BJ)": 4.47}, "band_edges_from_the_vacuum_eV": {"r²SCAN+rVV10": {"highest_filled": -4.93, "lowest_empty": -1.28}, "HSE06-D3(BJ)": {"highest_filled": -5.59, "lowest_empty": -1.12}}, "dipole_e_Å": 0.51, "positions_Å": "Al95 2.49 0.42 11.25; Al104 2.04 1.57 14.17; F109 2.63 2.19 12.52; N124 0.74 2.62 14.79; C125 1.19 3.95 15.20; C126 -0.58 2.38 15.33; H127 1.23 4.05 16.29; H128 0.51 4.73 14.82; H129 2.19 4.16 14.81; H130 -1.32 3.09 14.94; H131 -0.59 2.48 16.43; H132 -0.94 1.38 15.10; N133 3.45 1.45 15.25; C134 3.23 1.64 16.67; C135 4.83 1.09 15.00; H136 3.86 2.46 17.06; H137 3.49 0.74 17.24; H138 2.19 1.89 16.87; H139 5.51 1.84 15.42; H140 5.05 1.01 13.94; H141 5.10 0.13 15.48; N142 1.49 0.06 13.07; C143 0.02 0.13 12.95; C144 1.83 -1.10 13.94; H145 -0.29 1.17 12.78; H146 -0.47 -0.20 13.87; H147 -0.36 -0.47 12.12; H148 2.90 -1.11 14.15; H149 1.55 -2.05 13.49; H150 1.31 -1.01 14.90"}, {"state": "HNMe₂", "formula": "C₂H₇N", "bonded_neighbours_Å": {"H1": "N2 1.01"}, "bader_charges_e": {"H1": 0.34, "N2": -1.03}}, {"state": "HF", "formula": "HF", "bonded_neighbours_Å": {"H1": "F2 0.92"}, "bader_charges_e": {"H1": 0.72, "F2": -0.72}}, {"state": "the surface without its Al atom and 3 F", "formula": "Al₄₁O₄₂F₃₉", "bonded_neighbours_Å": {"O74": "Al96 1.75, Al70 1.79, Al62 1.88", "O79": "Al92 1.75, Al69 1.79, Al62 1.88", "O73": "Al95 1.75, Al67 1.79, Al62 1.88", "Al96": "O74 1.75, O78 1.82, O83 1.86, F112 1.85, F118 1.86", "Al92": "O79 1.75, O76 1.82, O82 1.86, F106 1.85, F116 1.86", "Al95": "O73 1.75, O81 1.82, O88 1.86, F115 1.85, F111 1.86", "F116": "Al103 1.78, Al92 1.86", "F111": "Al99 1.78, Al95 1.86"}, "gap_eV": {"r²SCAN+rVV10": 6.72, "HSE06-D3(BJ)": 7.78}, "dipole_e_Å": 0.28, "positions_Å": "O73 7.45 11.89 10.23; O74 6.58 9.39 10.23; O79 4.84 11.39 10.23; Al92 4.46 12.93 10.98; Al95 8.96 11.46 10.98; Al96 5.44 8.29 10.98; F111 8.82 12.80 12.26; F116 3.37 12.13 12.26"}, {"state": "Al(NMe₂)₃", "formula": "AlC₆H₁₈N₃", "bonded_neighbours_Å": {"Al1": "N11 1.78, N2 1.78, N20 1.78"}, "bader_charges_e": {"Al1": 2.46, "N2": -1.51, "N11": -1.51, "N20": -1.51}, "homo_lumo_gap_eV": {"r²SCAN+rVV10": 4.44, "HSE06-D3(BJ)": 4.93}, "positions_Å": "Al1 9.42 9.29 8.79; N2 8.18 8.22 9.48; C3 6.86 8.66 9.86; C4 8.38 6.81 9.74; H5 6.66 8.48 10.93; H6 6.08 8.13 9.30; H7 6.73 9.73 9.68; H8 7.65 6.20 9.20; H9 8.27 6.58 10.81; H10 9.38 6.50 9.43; N11 8.94 10.73 7.86; C12 9.74 11.92 7.73; C13 7.69 10.84 7.14; H14 10.67 11.83 8.30; H15 9.21 12.81 8.11; H16 10.01 12.13 6.69; H17 7.10 9.93 7.23; H18 7.07 11.67 7.52; H19 7.86 11.03 6.07; N20 11.15 8.92 9.02; C21 12.19 9.33 8.11; C22 11.67 8.19 10.15; H23 12.75 8.46 7.72; H24 12.93 9.99 8.59; H25 11.77 9.86 7.25; H26 12.40 8.78 10.71; H27 12.18 7.26 9.83; H28 10.87 7.91 10.84"}, {"state": "AlF₃", "formula": "AlF₃", "bonded_neighbours_Å": {"Al1": "F4 1.63, F3 1.63, F2 1.63"}, "bader_charges_e": {"Al1": 2.6, "F4": -0.87}}, {"state": "(Al(NMe₂)₃)₂", "formula": "Al₂C₁₂H₃₆N₆", "other_starts_relaxed_by_dft_lie_higher_by_eV": [0.15], "bonded_neighbours_Å": {"Al1": "N11 1.80, N20 1.80, N48 1.96, N2 1.96", "Al29": "N30 1.81, N39 1.81, N2 1.97, N48 1.98"}, "bader_charges_e": {"Al1": 2.5, "Al29": 2.5, "N48": -1.54}}, {"state": "Ga(NMe₂)₃", "formula": "GaC₆H₁₈N₃", "bonded_neighbours_Å": {"Ga1": "N11 1.81, N20 1.81, N2 1.81"}, "bader_charges_e": {"Ga1": 1.65, "N20": -1.27}}, {"state": "GaF(NMe₂)₂", "formula": "GaC₄H₁₂N₂F", "bonded_neighbours_Å": {"Ga1": "F2 1.76, N3 1.79, N12 1.79"}, "bader_charges_e": {"Ga1": 1.75, "F2": -0.75, "N12": -1.28}}]}, "run_times": ["r²SCAN+rVV10 relaxation in our DFT code, with the learned potential PET-MAD choosing the steps, 16 runs (122 to 150 atoms): 31 to 176 s each on 16 vCPUs (AMD EPYC, Intel Xeon).", "r²SCAN+rVV10 single point in our DFT code, with a search for lower electronic states, 16 runs (122 to 150 atoms): 44 to 181 s each on 16 vCPUs (AMD EPYC, Intel Xeon).", "search for low forms with the learned potential PET-MAD and D3(BJ), 9 runs (122 to 150 atoms): 1,647 to 4,270 s each on 16 vCPUs (AMD EPYC, Intel Xeon).", "search for low forms with the learned potential PET-MAD and D3(BJ) (126 atoms): 1,660 s on 32 vCPUs (Intel Xeon).", "rev-vdW-DF2 single point in our DFT code, with a search for lower electronic states, 5 runs (122 to 150 atoms): 33 to 137 s each on 16 vCPUs (AMD EPYC, Intel Xeon).", "RPBE single point in our DFT code, with a search for lower electronic states, 5 runs (122 to 150 atoms): 27 to 60 s each on 16 vCPUs (AMD EPYC, Intel Xeon).", "HSE06-D3(BJ) single point in our DFT code, with a search for lower electronic states, 3 runs (122 to 126 atoms): 11 to 13 s each on one H200.", "ωB97M-V single point in our DFT code, with a search for lower electronic states, 3 runs (122 to 126 atoms): 25 to 26 s each on one H200.", "HSE06-D3(BJ) single point in our DFT code, with a search for lower electronic states, 2 runs (142 to 150 atoms): 187 to 359 s each on 16 vCPUs (AMD EPYC).", "ωB97M-V single point in our DFT code, with a search for lower electronic states, 2 runs (142 to 150 atoms): 897 to 1,366 s each on 16 vCPUs (Intel Xeon).", "search for a molecule's low forms with the learned potential OrbMol-v2, 7 runs (2 to 55 atoms): 16 to 375 s each on 8 vCPUs (AMD EPYC, Intel Xeon).", "r²SCAN+rVV10 relaxation of a molecule in our DFT code, with the learned potential OrbMol-v2 choosing the steps, 8 runs (2 to 56 atoms): 12 to 171 s each on 16 vCPUs (AMD EPYC, Intel Xeon).", "r²SCAN+rVV10 single point of a molecule in our DFT code, with a search for lower electronic states, 3 runs (2 to 10 atoms): 29 to 39 s each on 8 vCPUs (AMD EPYC).", "rev-vdW-DF2 single point of a molecule in our DFT code, with a search for lower electronic states, 3 runs (2 to 10 atoms): 18 to 26 s each on 8 vCPUs (AMD EPYC).", "RPBE single point of a molecule in our DFT code, with a search for lower electronic states, 3 runs (2 to 10 atoms): 9 to 13 s each on 8 vCPUs (AMD EPYC).", "HSE06-D3(BJ) single point of a molecule in our DFT code, with a search for lower electronic states, 3 runs (2 to 10 atoms): 19 to 29 s each on 8 vCPUs (AMD EPYC).", "ωB97M-V single point of a molecule in our DFT code, with a search for lower electronic states, 3 runs (2 to 10 atoms): 63 to 83 s each on 8 vCPUs (AMD EPYC).", "r²SCAN+rVV10 single point of a molecule in our DFT code, with a search for lower electronic states, 5 runs (20 to 56 atoms): 36 to 66 s each on 16 vCPUs (AMD EPYC).", "rev-vdW-DF2 single point of a molecule in our DFT code, with a search for lower electronic states, 4 runs (20 to 56 atoms): 24 to 46 s each on 16 vCPUs (AMD EPYC).", "RPBE single point of a molecule in our DFT code, with a search for lower electronic states, 4 runs (20 to 56 atoms): 14 to 21 s each on 16 vCPUs (AMD EPYC).", "HSE06-D3(BJ) single point of a molecule in our DFT code, with a search for lower electronic states, 3 runs (20 to 28 atoms): 13 to 15 s each on one H200.", "ωB97M-V single point of a molecule in our DFT code, with a search for lower electronic states, 3 runs (20 to 28 atoms): 16 to 29 s each on one H200.", "HSE06-D3(BJ) single point of a molecule in our DFT code, with a search for lower electronic states (56 atoms): 274 s on 16 vCPUs (AMD EPYC).", "a run of our DFT code that needed more memory (56 atoms): 200 s on 16 vCPUs (Intel Xeon).", "ωB97M-V single point of a molecule in our DFT code, with a search for lower electronic states (56 atoms): 205 s on 32 vCPUs (Intel Xeon)."]}